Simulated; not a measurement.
{"formula": "K4CuNp3O12", "space_group": "I4/mmm", "property": "magnetic ground state among collinear orders", "method": {"name": "r²SCAN", "program": "dft", "known_error": "On compounds of Ce, Yb and the actinides in our tests, it told rightly whether a magnet has a net moment or is an antiferromagnet in 29 of 41, and gave moments to 30 of 43 that have no magnetic order."}, "notes": ["The moments are spins alone, and a site's is that within a sphere whose radius is about 0.4 of its atom's shortest bond.", "A label such as Np2 counts that element's sites, in the structure's order.", "The values with spin–orbit coupling rest on a further run, with no atom moved and the spins started along c. All the others leave it out. A small change in an actinide's spin doesn't show that the coupling matters little.", "A partly filled 5f shell has several states in r²SCAN, and a calculation can end in one that is up to 0.1 eV per atom above the lowest, with another gap and another ranking of the magnetic orders. An order of the 5f electrons can distort a crystal far more here than it really does: in our tests it strained a cubic one by 3.5%.", "The moments on neptunium are the spins alone, without the orbital moment, which opposes the spin and is usually as large or larger. The real moments on neptunium, and their order, may be quite different, or they may vanish.", "r²SCAN puts the filled 5f levels of neptunium too high and the empty ones too low, so the real gap may be much wider than r²SCAN's, as it was by 1.5 to 2 eV in our tests of three dioxides."], "caution": "Some of these results are doubtful; see the notes after them.", "structure": {"cell": {"a": 8.303, "c": 8.562}, "sites": [["K", "8f", 0.25, 0.25, 0.25], ["Cu", "2a", 0, 0, 0], ["Np", "2b", 0, 0, 0.5], ["Np", "4c", 0, 0.5, 0], ["O", "4d", 0, 0.5, 0.25], ["O", "4e", 0, 0, 0.2806], ["O", "8i", 0.2576, 0, 0], ["O", "8j", 0.2446, 0.5, 0]], "relaxed_in": "r²SCAN", "starting_structure": "a calculated one from the Alexandria database"}, "values": {"magnetic_order": "ferrimagnetic", "kind_of_order_is_decided_in_this_method": true, "net_moment_μB_per_formula_unit": 2.0, "magnetisation_T": 0.079, "site_moments_μB": {"Cu": 0.62, "Np2": 1.05, "Np1": -0.92, "O1": -0.05, "O2": 0.04}, "with_spin_orbit": {"sizes_of_spin_moments_μB": {"Cu": 0.62, "Np": {"from": 0.87, "to": 0.98}}, "net_spin_moment_μB_per_formula_unit": 1.92}, "without_it_on_the_same_k_points": {"sizes_of_spin_moments_μB": {"Cu": 0.62, "Np": {"from": 0.92, "to": 1.05}}, "net_spin_moment_μB_per_formula_unit": 2.0}, "list_of_orders_from_another_structure_or_filling": [{"order": "spins opposed in none of the Cu–Np pairs at 4.20 Å and all of the Np–Np pairs at 4.20 Å", "energy_meV_per_magnetic_atom": -12.8}, {"order": "the ground state's order (spins opposed in 1/3 of the Cu–Np pairs at 4.20 Å and 2/3 of the Np–Np pairs at 4.20 Å)", "energy_meV_per_magnetic_atom": -9.1}, {"order": "spins opposed in 1/3 of the Cu–Np pairs at 4.20 Å and 1/3 of the Np–Np pairs at 4.20 Å", "energy_meV_per_magnetic_atom": -3.9}, {"order": "parallel spins", "energy_meV_per_magnetic_atom": 0}, {"order": "spins opposed in all of the Cu–Np pairs at 4.20 Å and all of the Np–Np pairs at 4.20 Å", "energy_meV_per_magnetic_atom": 35}, {"order": "Cu opposed to Np (spins opposed in all of the Cu–Np pairs at 4.20 Å and none of the Np–Np pairs at 4.20 Å)", "energy_meV_per_magnetic_atom": 45}]}, "ground_state": {"method": "r²SCAN", "program": "dft", "energy_above_hull_meV_per_atom": 50}, "notes_on_the_results": {"notes": ["By their coarse meshes of k-points, the list's energies can be several meV off.", "The runs in the list of orders had another structure, spin state or filling of the orbitals than the ground state, so their energies don't measure the coupling of its spins.", "The crystal's relaxation began in space group Im-3m with 20 atoms in the primitive cell, and didn't keep that symmetry.", "Spins are opposed in all of the Np1–Np2 pairs at 4.15 Å and in all of the Cu–Np1 pairs at 4.28 Å. The pairs that O bridges at over 140° are Cu–O–Np at 4.15 Å (180°) and 4.28 Å (180°), 1/3 opposed; and Np–O–Np at 4.15 Å (180°) and 4.28 Å (180°), 2/3 opposed.", "This is the lowest state found from eight collinear starts. The list's distances and energies, per Cu or Np atom, are from rougher runs with fewer k-points, on the structure to which parallel spins first relaxed. With the two compared states relaxed and with the full k-points, this state lies 9.9 meV per Cu or Np atom below parallel spins. The order that is lowest in the list has no final run to set against this one, so the pattern of the opposed spins is in doubt. The list leaves out further states, from −0.3 up.", "Parallel spins gain 44 meV per Cu or Np atom by a distortion that changes the crystal's symmetry, to which an opposed order led, and the comparison allows for that. Much of that gain may come from another filling of the f orbitals, and not from the atoms' moves."]}}